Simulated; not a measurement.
{"formula": "LiSr3NbO6", "space_group": "R-3c", "property": "dielectric response", "method": {"name": "r²SCAN perturbation theory, at 0 K", "program": "dft", "known_error": "In our tests against measurements, in r²SCAN, electronic permittivities under 5, in transition metals' compounds, were typically 10% off (4 crystals), and static ones from 20 to 40 were 16% off (20, mostly measured at room temperature)."}, "notes": ["The indices and the reflectance, at normal incidence, hold well below the gap and above the vibrations, and the polarisability is by Clausius and Mossotti's relation. A single permittivity is a mean over directions, and the single index and the reflectance follow from the mean electronic permittivity. The principal indices are listed lowest first, and the birefringence is their spread.", "Tensors have x along a and y in the plane of a and b, and a Born tensor is that of the atom at its site's listed position, with a row for each direction of the field.", "The listed frequencies are harmonic, at Γ and transverse, with each degenerate set given once. Stability away from Γ wasn't calculated.", "The remaining notes are on the crystal's structure and ground state.", "In a wide-gap oxide of Ti, V, Nb, Ta, Mo or W, the gap in r²SCAN is typically 0 to 15% below the measured edge of absorption, by our tests."], "values": {"static_permittivity": 24.6, "electronic_permittivity": 3.83, "ionic_permittivity": 20.8, "refractive_index": 1.96, "principal_refractive_indices": [1.942, 1.965, 1.965], "birefringence": 0.023, "reflectance_below_the_gap": 0.105, "electronic_polarisability_Å3_per_formula_unit": 18.0, "static_permittivity_tensor": [[19.9, 0, 0], [0, 19.9, 0], [0, 0, 34.1]], "electronic_permittivity_tensor": [[3.86, 0, 0], [0, 3.86, 0], [0, 0, 3.77]], "born_charges_e": [{"site": "Li", "mean": 1.02, "tensor": [[0.75, 0, 0], [0, 0.75, 0], [0, 0, 1.56]]}, {"site": "Sr", "mean": 2.54, "tensor": [[2.56, 0, 0], [0, 2.71, 0.38], [0, 0.35, 2.34]]}, {"site": "Nb", "mean": 6.22, "tensor": [[6.3, 0.1, 0], [-0.1, 6.3, 0], [0, 0, 6.06]]}, {"site": "O", "mean": -2.47, "tensor": [[-2.06, 0.56, -0.4], [0.45, -2.93, 0.9], [-0.41, 0.93, -2.44]]}], "infrared_active_frequencies_cm-1": [74, 81, 102, 143, 148, 182, 190, 196, 212, 224, 290, 345, 383, 449, 478, 481, 544], "permittivity_that_each_adds": [3.73, 0.0, 0.1, 0.01, 1.68, 7.24, 2.33, 0.04, 1.67, 0.41, 1.16, 0.37, 0.47, 0.0, 0.15, 0.69, 0.73], "other_optical_frequencies_cm-1": [96, 118, 121, 124, 138, 156, 169, 171, 171, 186, 204, 205, 244, 254, 300, 380, 407, 408, 412, 416, 537, 542, 590, 726, 727], "highest_polar_longitudinal_frequency_cm-1": 686}, "structure": {"cell": {"a": 9.802, "c": 11.17}, "sites": [["Li", "6a", 0, 0, 0.25], ["Sr", "18e", 0.3534, 0, 0.25], ["Nb", "6b", 0, 0, 0], ["O", "36f", 0.0243, 0.1763, 0.3955]], "relaxed_in": "r²SCAN", "starting_structure": "a calculated one from the Materials Project"}, "ground_state": {"method": "r²SCAN", "program": "dft", "energy_above_hull_meV_per_atom": 0, "magnetic_order": "none"}, "notes_on_the_results": {"notes": ["Of the 20.8 that the ions add to the mean permittivity, 7.24 comes from the vibration at 182 cm⁻¹ (kinetic energy 52% O, 38% Sr and 11% Nb), 3.73 from that at 74 cm⁻¹ (50% Sr, 31% Nb and 13% Li) and 2.33 from that at 190 cm⁻¹ (68% O and 28% Sr). The polar vibrations' mean frequency, weighted by what each adds and taken over inverse squares, is 136 cm⁻¹.", "The lowest optical vibration's kinetic energy is 50% Sr, 31% Nb and 13% Li, and the highest one's 98% O.", "The structure's symmetry forbids piezoelectricity."]}, "run_times": {"this_property": ["r²SCAN DFPT Γ-point phonons, permittivity and Born charges with their ground state (22 atoms, 32 k-points, further k-points of its own for the field's response): 44 s on 16 vCPUs (AMD EPYC)."]}}